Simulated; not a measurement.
{"formula": "Tb(SeO3)Cl", "space_group": "Pnma", "property": "effective masses", "method": {"name": "r²SCAN without spin–orbit coupling or phonons, as the bare bands' conductivity masses, averaged over each edge's carriers at 300 K", "program": "Our DFT code and BoltzTraP2 26.3.1"}, "notes": ["A carrier's mass is the harmonic mean over directions.", "The distance to the next band is the least at one k-point, among the states within 0.1 eV of the edge.", "Real 4f levels, which are left out, can lie within the gap, and then take the place of a band edge.", "Coordinates of k are in the reciprocal axes of the conventional cell.", "The remaining notes are on the crystal's structure and ground state.", "Tb is calculated as trivalent, with its 4f electrons held in the core, so their moment and levels are left out. Its PAW file is pslibrary's, regenerated with an added f projector that was set by agreement with VASP.", "Tb's filled 4f level can really lie above the anions' bands, and narrow the gap greatly.", "The gap in r²SCAN is usually too narrow, unless a real 4f level lies inside it."], "caution": "Some of these results are doubtful; see the notes after them.", "values": {"electron_mass_mₑ": 3.8, "electron_masses_by_direction_mₑ": {"along b": 1.7, "along c": 9.5, "along a": 11}, "electron_density_of_states_mass_mₑ": 13, "effective_density_of_conduction_states_at_300_K_per_cm3": 1.1e+21, "conduction_bottom_at": "near k = (0, 0.27, 0.25)", "distance_to_the_next_conduction_band_eV": 0.0, "hole_mass_mₑ": 4.4, "hole_masses_by_direction_mₑ": {"along a": 2.9, "along c": 4.7, "along b": 8.6}, "hole_density_of_states_mass_mₑ": 7.5, "effective_density_of_valence_states_at_300_K_per_cm3": 5.2e+20, "valence_top_at": "zone-boundary point k = (0.5, 0, 0)", "distance_to_the_next_valence_band_eV": 0.0}, "structure": {"cell": {"a": 7.308, "b": 6.977, "c": 8.832}, "sites": [["Tb", "4c", 0.1046, 0.25, 0.0385], ["Se", "4c", 0.2117, 0.25, 0.6319], ["Cl", "4c", 0.4376, 0.25, 0.1841], ["O", "4c", 0.2507, 0.25, 0.8185], ["O", "8d", 0.1413, 0.5736, 0.069]], "relaxed_in": "r²SCAN", "starting_structure": "a calculated one from the Materials Project"}, "ground_state": {"method": "r²SCAN", "program": "our DFT code", "energy_above_hull_meV_per_atom": 0, "magnetic_order_without_4f_moments": "none"}, "notes_on_the_results": {"notes": ["Two bands meet at the valence top."], "on_the_method": {"known_error": "We have no test on bands as narrow as its electrons' and holes', whose masses depend strongly on the functional, and whose real carriers often hop as small polarons."}}, "run_times": {"this_property": ["Our DFT code, r²SCAN single point with band energies, 6 runs (24 atoms, 24 k-points): from 11 s (bands at 30 k-points) to 39 s (bands at 320 k-points) on 16 vCPUs (AMD EPYC), summing to 2.5 min.", "Our DFT code, r²SCAN single point with band energies (24 atoms, 24 k-points, bands at 2 k-points): 12 s on 4 vCPUs (AMD EPYC).", "BoltzTraP2, band interpolation and Boltzmann transport (24 atoms, 12 bands, 675 irreducible k-points): 12 s on 4 vCPUs (Intel Xeon).", "Together these used 42 vCPU-minutes."]}}